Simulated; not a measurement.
{"formula": "Zr4Zn2In", "space_group": "Cc", "property": "plasma frequency and Fermi velocity", "method": {"name": "r²SCAN", "program": "The DFT code and BoltzTraP2 26.3.1", "known_error": "In our tests on 28 metals, its plasma frequencies missed the measured ones by 13% in the median and were mostly too high, most of all in the magnets Fe and FeSn, at 1.7 and 2.6 times the measured."}, "notes": ["BoltzTraP2 interpolated the bands from 4208 irreducible k-points. The sums over the Fermi surface are at 300 K, without spin–orbit coupling. The plasma frequency is Drude's, unscreened. All electrons are taken to have one mean free path λ, which isn't calculated. Correlations that make electrons heavier are left out."], "structure": {"cell": {"a": 8.078, "b": 13.121, "c": 6.017, "beta": 115.38}, "sites": [["Zr", "4a", 0, 0.0333, 0], ["Zr", "4a", 0.101, 0.3936, 0.4605], ["Zr", "4a", 0.1712, 0.1799, 0.7597], ["Zr", "4a", 0.3404, 0.1932, 0.3492], ["Zn", "4a", 0.3415, 0.0016, 0.5541], ["Zn", "4a", 0.4498, 0.3093, 0.7693], ["In", "4a", 0.2277, 0.3841, 0.0239]], "relaxed_in": "r²SCAN", "starting_structure": "a calculated one from the Alexandria database"}, "values": {"plasma_frequency_eV": 1.2, "rms_fermi_velocity_1e5_m_per_s": 1.46, "resistivity_times_mean_free_path_1e-16_ohm_m2": 54.0, "lowest_plasma_frequency_eV": 0.95, "highest_plasma_frequency_eV": 1.36, "resistivity_times_mean_free_path_along_best_axis_1e-16_ohm_m2": 43.6, "resistivity_times_mean_free_path_along_worst_axis_1e-16_ohm_m2": 79.7}, "ground_state": {"method": "r²SCAN", "program": "dft", "energy_above_hull_meV_per_atom": 80, "magnetic_order": "none"}, "notes_on_the_results": {"notes": ["The plasma frequency is 1.36 eV at 19° from a, 1.24 at 19° from the normal to the ab plane and 0.95 along b, with a root mean square of 1.20. On their own k-mesh, these sums have 0.53 states per eV and atom at the Fermi level.", "The resistivity times λ is 43.6 × 10⁻¹⁶ Ω m² at 17° from [10−1], 49.8 along [101] and 79.7 along b, with a harmonic mean of 54.0."]}, "run_times": {"this_property": ["r²SCAN single point with band energies, 11 runs (14 atoms, 175 k-points): from 15 s (bands at 89 k-points) to 2.1 min (bands at 1,546 k-points) on 16 vCPUs (AMD EPYC), summing to 12 min.", "BoltzTraP2, band interpolation and Boltzmann transport, 4 runs (14 atoms): from 4 s (7 bands, 89 irreducible k-points) to 12 s (8 bands, 1,546 irreducible k-points) on 4 vCPUs (AMD EPYC), summing to 24 s.", "BoltzTraP2, band interpolation and Boltzmann transport (14 atoms, 8 bands, 4,208 irreducible k-points): 63 s on 32 vCPUs (AMD EPYC).", "Together these used 3.7 vCPU-hours."]}}